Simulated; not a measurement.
{"subject": "A step of wet etching: the Si–Si bond of SiH(SiH₃)₂–SiH₃, attacked in water by H₂F₃⁻, with 3 further water molecules", "context": "The cluster is a free molecule that stands for one site of silicon, with no lattice to hold it. The etchant is met in concentrated HF. Clusters and etchants are crossed systematically, so this needn't be a workable etch, and one step's rate isn't a film's etch rate.", "cluster_smiles": "[SiH3][SiH:1]([SiH3])[SiH3:2]", "etchant_smiles": "[F-:3].F.F", "numbered_atoms": "1 is the centre, 2 leaves it, and 3 or an atom like it attacks. Protons on N, O, S and halogens are free to move, so the names are of the starting forms.", "total_charge": -1, "method": {"search": "A learned potential (OrbMol-v2), with a correction for the solvent that we fitted to DFT, searched at random for the complexes, intermediates and saddles, with protons passing directly or by way of the other molecules. It kept only paths on which the named etchant breaks the named bond, though a water may bind the centre too, and which leave the cluster's other bonds whole. So an attack by another of the molecules, on another bond or on a capping group may be faster. Most of that search ran on a quicker network that we taught to copy the potential, which then refined the lowest. All structures are closed shells, so no path by way of radicals, or of the solid's own electrons and holes, was searched.", "structures_and_vibrations": "B3LYP-D4 in PySCF, in a C-PCM continuum of water with SMD's radii (but at least 2 Å for metals), then converged the lowest candidates, followed each saddle downhill to both its ends by relaxations in short steps, and gave the vibrations, by differences of its forces. Its basis is def2-SVP on H to F, and def2-TZVP on heavier atoms without the main groups' f functions, with diffuse functions on N, chalcogens and halogens. Every structure, vibration and energy here is from DFT or beyond. ", "energies": "Final energies are single points by PySCF, in the def2-TZVPD basis with density fitting, in SMD's continuum of water at 25 °C, with SMD18's radii for Br and I and at least 2 Å for each metal. Elements past Kr have def2's scalar-relativistic core potentials, and there is no other relativity, no spin–orbit coupling and no counterpoise correction. The second continuum is C-PCM, with 1.2 times the van der Waals radii (1.32 Å for H, and at least 2.4 Å for metals) and no surface tensions. The values in a vacuum are on the same structures. There most ions with two or more negative charges don't bind their last electrons, which only the basis holds in. CCSD(T) is a composite estimate of its basis limit in a vacuum, with ωB97M-V's solvation energy added: Hartree–Fock in quadruple zeta, MP2's correlation extrapolated from triple and quadruple zeta (both by PySCF), and Psi4's DLPNO-CCSD(T) less its local MP2 in triple zeta, with its normal cut-offs, but for a tight one on pairs and looser ones on triples. The bases are jun-cc-pV(n+d)Z for H, B to F and Al to Cl, cc-pwCVnZ for the d block, and aug-cc-pwCVnZ less its highest diffuse shell for the heavier p block, with core potentials from Cu on. The d block's outer cores and the heavier p block's d shells are correlated, and other cores are frozen. On 14 small reactions of ours, the local approximation was 0.014 eV (0.6% of their mean size) from canonical CCSD(T) on average, and at most 0.04 eV (3%), and bound every complex a little too weakly.", "charges_and_bond_orders": "Charges, Wiberg's bond orders (both in intrinsic atomic orbitals) and frontier levels are ωB97M-V's in SMD. Atoms are numbered by their lines in that point's own structure, and angles are in degrees.", "free_energies": "A free energy adds to each method's energy the zero-point and thermal terms of a rigid rotor and harmonic oscillator, with Grimme's free-rotor entropy for soft modes, at 1 mol/L. Each state is the lowest arrangement that was found for it, with no symmetry number or entropy of conformers, so values are for one bond. Changes of conformer and of hydrogen bonds, the moves of protons away from an intermediate's centre or within the reactants' and products' complexes, and a metal's uptake of water are all taken to be fast.", "barriers_and_rates": "The barrier is the largest rise in free energy along the path, from the separate reactants, their complex, or any intermediate that is reached before that rise's top. B3LYP-D4, with estimated thermal terms, judges which minima off the path are so reached. But where such a minimum seemed deep enough to raise the barrier, and its way in lay within about 30 kJ/mol of that top, ωB97M-V at 25 °C settles it for all methods. Every method's barrier is along the path that is lowest by ωB97M-V, which needn't be its own lowest. Rates are Eyring's, with no tunnelling or recrossing. The continuum is that of pure water at 25 °C at every temperature, which is a rough stand-in for a hot or concentrated bath, and its own entropy is counted in the energy. Bringing molecules together costs a gas's entropy here, so a barrier from the separate reactants probably grows too fast with temperature, by roughly 15 kJ/mol in 100 K, and these rates give no reliable activation energy."}, "known_errors": "These calculations missed their check against measurements, in every method. On 31 measured rates of molecules in water, ωB97M-V's barriers are 13 kJ/mol (17%) off on average, which is over a hundredfold in rate. It orders 49 of 53 clearly different pairs of molecules' rates rightly, but its differences are about as far off as the measured ones are large. Against 19 etch rates of Si, Ge and their compounds, each taken as one site's barrier, it's 27 kJ/mol (30%) off, and orders only 16 of 21 clear pairs rightly, so it doesn't predict selectivities. Its 22 activation energies are 30 kJ/mol (51%) too low on average. No molecule tested an oxidation, fluoride's attack on Si, or any bond of Si or Ge but Si–O, and nothing tested HfO₂, ZrO₂, a low-k film or any III–V compound but AlN. For Si–Si and Si–H bonds, ωB97M-V's barriers are 4 kJ/mol (5%) off on average against five etch rates of silicon, in baths with no oxidant. In our own tests, three new searches in place of the one, with an earlier and less thorough way of following them up, moved 102 barriers by 4 kJ/mol (6%) on average, 13 of them by over 10, and by at most 26. Converging and vibrating the structures again in a triple-zeta basis on every atom moved 21 smaller cases' barriers by 1.2 kJ/mol (1.4%) on average, and by at most 4. The forces leave out the grid's response. Adding it, on a finer grid, moved 34 structures' free energies by 0.3 kJ/mol on average (0.4% of a typical barrier), and by at most 3.", "separate_reactants": {"about": "The zero of every level is the cluster alone at 1 mol/L, and the etchant together with its waters at 1 mol/L, each in the continuum.", "cluster": {"centre": "Si2", "centre's_charge": -0.0, "centre's_neighbours": [{"atoms": "Si2–Si4", "group": "SiH₃, which leaves", "length_ang": 2.346, "bond_order": 1.0, "charge": 0.41}, {"atoms": "Si2–Si1", "group": "SiH₃", "length_ang": 2.346, "bond_order": 1.0, "charge": 0.41, "angle_from_the_leaving_atom": 110}, {"atoms": "Si2–Si3", "group": "SiH₃", "length_ang": 2.346, "bond_order": 1.0, "charge": 0.41, "angle_from_the_leaving_atom": 110}, {"atoms": "Si2–H8", "group": "H", "length_ang": 1.491, "bond_order": 0.96, "charge": -0.09, "angle_from_the_leaving_atom": 109}], "highest_filled_eV": -9.767, "lowest_empty_eV": 1.078}, "etchant_with_its_waters": {"molecules": "HF₂⁻ + HF + 3 H₂O", "highest_filled_eV": -11.493}}, "mechanism": "associative: the centre takes a new group, and the bond breaks afterwards", "lowest_path_found": [{"point": "the reactants' complex", "molecules": "Si₄H₁₀ + HF₂⁻ + HF + 3 H₂O", "free_energy_at_25_C_kJ_per_mol": {"ωB97M-V": 30.5, "PBE0-D3(BJ)": 32.4, "r²SCAN-D4": 30.7, "LC-ωPBE-D3(BJ)": 31.7, "ωB97M-V in C-PCM": 35.4}, "energy_without_thermal_terms_by_ωB97M-V_kJ_per_mol": -21.3, "centre": "Si2", "centre's_charge": -0.01, "centre's_neighbours": [{"atoms": "Si2–Si4", "group": "SiH₃, which leaves", "length_ang": 2.347, "bond_order": 1.0, "charge": 0.41}, {"atoms": "Si2–Si1", "group": "SiH₃", "length_ang": 2.347, "bond_order": 1.0, "charge": 0.41, "angle_from_the_leaving_atom": 109}, {"atoms": "Si2–Si3", "group": "SiH₃", "length_ang": 2.347, "bond_order": 1.0, "charge": 0.41, "angle_from_the_leaving_atom": 115}, {"atoms": "Si2–H14", "group": "H", "length_ang": 1.493, "bond_order": 0.96, "charge": -0.09, "angle_from_the_leaving_atom": 108}], "imaginary_modes_counted_as_real_per_cm": ["24i"]}, {"point": "saddle 1", "what": "Between the two ends of its descents, Si2–F7 forms, H22 moves from O9 to O8, H26 moves from F7 to O9 and H27 moves from F5 to F6.", "unstable_mode_per_cm": "600i", "that_mode_mostly_changes": ["O9–H22", "O8–H22"], "free_energy_at_25_C_kJ_per_mol": {"ωB97M-V": 77.7, "PBE0-D3(BJ)": 78.7, "r²SCAN-D4": 70.8, "LC-ωPBE-D3(BJ)": 84.8, "ωB97M-V in C-PCM": 90.6}, "energy_without_thermal_terms_by_ωB97M-V_kJ_per_mol": 26.8, "centre": "Si2", "centre's_charge": 0.31, "centre's_neighbours": [{"atoms": "Si2–Si4", "group": "SiH₃, which leaves", "length_ang": 2.34, "bond_order": 0.97, "charge": 0.38}, {"atoms": "Si2–Si1", "group": "SiH₃", "length_ang": 2.341, "bond_order": 0.98, "charge": 0.35, "angle_from_the_leaving_atom": 118}, {"atoms": "Si2–Si3", "group": "SiH₃", "length_ang": 2.458, "bond_order": 0.83, "charge": 0.2, "angle_from_the_leaving_atom": 92}, {"atoms": "Si2–F7", "group": "F", "length_ang": 1.955, "bond_order": 0.24, "charge": -0.68, "hydrogen_bonds_accepted": 1, "angle_from_the_leaving_atom": 89}, {"atoms": "Si2–H14", "group": "H", "length_ang": 1.496, "bond_order": 0.89, "charge": -0.15, "angle_from_the_leaving_atom": 121}], "other_changing_bonds": [{"atoms": "F5–H27", "length_ang": 1.17, "bond_order": 0.39}, {"atoms": "F6–H27", "length_ang": 1.12, "bond_order": 0.43}, {"atoms": "O8–H22", "length_ang": 1.197, "bond_order": 0.43}, {"atoms": "O9–H22", "length_ang": 1.226, "bond_order": 0.41}]}, {"point": "intermediate 1", "what": "an adduct", "molecules": "Si₄H₁₀F⁻ + 2 HF + 3 H₂O", "free_energy_at_25_C_kJ_per_mol": {"ωB97M-V": 68.3, "PBE0-D3(BJ)": 73.6, "r²SCAN-D4": 66.5, "LC-ωPBE-D3(BJ)": 79.4, "ωB97M-V in C-PCM": 76.3}, "energy_without_thermal_terms_by_ωB97M-V_kJ_per_mol": 11.9, "centre": "Si2", "centre's_charge": 0.32, "centre's_neighbours": [{"atoms": "Si2–Si4", "group": "SiH₃, which leaves", "length_ang": 2.466, "bond_order": 0.82, "charge": 0.19}, {"atoms": "Si2–Si1", "group": "SiH₃", "length_ang": 2.341, "bond_order": 0.97, "charge": 0.35, "angle_from_the_leaving_atom": 91}, {"atoms": "Si2–Si3", "group": "SiH₃", "length_ang": 2.341, "bond_order": 0.97, "charge": 0.35, "angle_from_the_leaving_atom": 91}, {"atoms": "Si2–F6", "group": "F", "length_ang": 1.954, "bond_order": 0.24, "charge": -0.68, "hydrogen_bonds_accepted": 1, "angle_from_the_leaving_atom": 176}, {"atoms": "Si2–H14", "group": "H", "length_ang": 1.491, "bond_order": 0.91, "charge": -0.14, "angle_from_the_leaving_atom": 91}]}, {"point": "saddle 2", "what": "Between the two ends of its descents, Si2–Si4 breaks, H26 moves from O9 to Si4 and H27 moves from F6 to F7.", "unstable_mode_per_cm": "505i", "that_mode_mostly_changes": ["Si4–H26", "O9–H26"], "free_energy_at_25_C_kJ_per_mol": {"ωB97M-V": 111.2, "PBE0-D3(BJ)": 119.7, "r²SCAN-D4": 110.4, "LC-ωPBE-D3(BJ)": 128.8, "ωB97M-V in C-PCM": 122.0}, "energy_without_thermal_terms_by_ωB97M-V_kJ_per_mol": 61.4, "centre": "Si2", "centre's_charge": 0.68, "centre's_neighbours": [{"atoms": "Si2–Si4", "group": "SiH₃, which leaves", "length_ang": 3.553, "bond_order": 0.07, "charge": -0.12}, {"atoms": "Si2–Si1", "group": "SiH₃", "length_ang": 2.353, "bond_order": 0.97, "charge": 0.36, "angle_from_the_leaving_atom": 72}, {"atoms": "Si2–Si3", "group": "SiH₃", "length_ang": 2.359, "bond_order": 0.97, "charge": 0.38, "angle_from_the_leaving_atom": 84}, {"atoms": "Si2–F5", "group": "F", "length_ang": 1.67, "bond_order": 0.56, "charge": -0.59, "hydrogen_bonds_accepted": 1, "angle_from_the_leaving_atom": 171}, {"atoms": "Si2–H14", "group": "H", "length_ang": 1.475, "bond_order": 0.93, "charge": -0.14, "angle_from_the_leaving_atom": 72}], "other_changing_bonds": [{"atoms": "Si4–H26", "length_ang": 1.997, "bond_order": 0.39}, {"atoms": "F6–H27", "length_ang": 1.082, "bond_order": 0.47}, {"atoms": "F7–H27", "length_ang": 1.212, "bond_order": 0.35}, {"atoms": "O9–H26", "length_ang": 1.128, "bond_order": 0.51}], "other_imaginary_modes_counted_as_real_per_cm": ["10i"]}, {"point": "the products' complex", "molecules": "Si₃H₇F₂⁻ + SiH₄ + HF + 3 H₂O", "free_energy_at_25_C_kJ_per_mol": {"ωB97M-V": -48.9, "PBE0-D3(BJ)": -11.4, "r²SCAN-D4": -27.5, "LC-ωPBE-D3(BJ)": -26.6, "ωB97M-V in C-PCM": -39.5}, "energy_without_thermal_terms_by_ωB97M-V_kJ_per_mol": -105.4, "centre": "Si2", "centre's_charge": 0.78, "centre's_neighbours": [{"atoms": "Si2–Si4", "group": "SiH₄, which leaves", "length_ang": 4.639, "bond_order": 0, "charge": 0.57}, {"atoms": "Si2–Si1", "group": "SiH₃", "length_ang": 2.35, "bond_order": 0.96, "charge": 0.34}, {"atoms": "Si2–Si3", "group": "SiH₃", "length_ang": 2.354, "bond_order": 0.96, "charge": 0.33}, {"atoms": "Si2–F5", "group": "F", "length_ang": 1.741, "bond_order": 0.45, "charge": -0.67, "hydrogen_bonds_accepted": 0}, {"atoms": "Si2–F7", "group": "F", "length_ang": 1.954, "bond_order": 0.3, "charge": -0.63, "hydrogen_bonds_accepted": 2}, {"atoms": "Si2–H14", "group": "H", "length_ang": 1.486, "bond_order": 0.91, "charge": -0.17}]}], "barrier": {"at_25_C_kJ_per_mol": {"ωB97M-V": 111.2, "PBE0-D3(BJ)": 119.7, "r²SCAN-D4": 110.4, "LC-ωPBE-D3(BJ)": 128.8, "ωB97M-V in C-PCM": 122.0}, "range_over_the_methods_kJ_per_mol": 18.4, "that_range_as_percent_of_ωB97M-V's_barrier": 17, "by_ωB97M-V_it_runs": "from the separate reactants to saddle 2", "its_parts_by_ωB97M-V_kJ_per_mol": {"energy_in_a_vacuum": 25.3, "the_continuum": 36.1, "zero_point_energy": -3.8, "thermal_enthalpy": 1.0, "minus_T_times_entropy": 52.6}, "the_same_rise_by_the_structures'_B3LYP-D4_kJ_per_mol": 132.6}, "rates": [{"celsius": 25, "barrier_by_ωB97M-V_kJ_per_mol": 111.2, "log10_of_the_rate_per_second_with_1_mol_per_L_of_etchant": {"ωB97M-V": -6.7, "PBE0-D3(BJ)": -8.2, "r²SCAN-D4": -6.6, "LC-ωPBE-D3(BJ)": -9.8, "ωB97M-V in C-PCM": -8.6}, "log10_of_the_dilute_rate_constant_from_the_separate_reactants_by_ωB97M-V_L_per_mol_s": -6.7}, {"celsius": 80, "barrier_by_ωB97M-V_kJ_per_mol": 121.1, "log10_of_the_rate_per_second_with_1_mol_per_L_of_etchant": {"ωB97M-V": -5.0, "PBE0-D3(BJ)": -6.3, "r²SCAN-D4": -4.9, "LC-ωPBE-D3(BJ)": -7.6, "ωB97M-V in C-PCM": -6.6}}], "another_path": {"mechanism": "direct: no adduct of the new group was found to lie on the path", "points": ["the reactants' complex", {"point": "saddle 3", "what": "Between the two ends of its descents, Si2–F5 forms, Si2–Si4 breaks, H24 moves from F5 to O8, H25 moves from O8 to O9, H26 moves from O9 to Si4 and H27 moves from F6 to F7.", "unstable_mode_per_cm": "877i", "that_mode_mostly_changes": ["Si4–H26", "O9–H26"], "free_energy_at_25_C_kJ_per_mol": {"ωB97M-V": 114.6, "PBE0-D3(BJ)": 121.4, "r²SCAN-D4": 111.4, "LC-ωPBE-D3(BJ)": 129.3, "ωB97M-V in C-PCM": 123.6}, "energy_without_thermal_terms_by_ωB97M-V_kJ_per_mol": 67.5, "centre": "Si2", "centre's_charge": 0.68, "centre's_neighbours": [{"atoms": "Si2–Si4", "group": "SiH₃, which leaves", "length_ang": 3.471, "bond_order": 0.09, "charge": -0.07}, {"atoms": "Si2–Si1", "group": "SiH₃", "length_ang": 2.354, "bond_order": 0.97, "charge": 0.36, "angle_from_the_leaving_atom": 74}, {"atoms": "Si2–Si3", "group": "SiH₃", "length_ang": 2.358, "bond_order": 0.97, "charge": 0.37, "angle_from_the_leaving_atom": 77}, {"atoms": "Si2–F5", "group": "F", "length_ang": 1.665, "bond_order": 0.56, "charge": -0.61, "hydrogen_bonds_accepted": 0, "angle_from_the_leaving_atom": 179}, {"atoms": "Si2–H14", "group": "H", "length_ang": 1.481, "bond_order": 0.92, "charge": -0.14, "angle_from_the_leaving_atom": 78}], "other_changing_bonds": [{"atoms": "Si4–H26", "length_ang": 1.945, "bond_order": 0.42}, {"atoms": "F6–H27", "length_ang": 1.14, "bond_order": 0.41}, {"atoms": "F7–H27", "length_ang": 1.143, "bond_order": 0.41}, {"atoms": "O9–H26", "length_ang": 1.161, "bond_order": 0.47}]}, "the products' complex"], "barrier_at_25_C_kJ_per_mol": {"ωB97M-V": 114.6, "PBE0-D3(BJ)": 121.4, "r²SCAN-D4": 111.4, "LC-ωPBE-D3(BJ)": 129.3, "ωB97M-V in C-PCM": 123.6}}, "net_reaction": {"about": "That bond's reaction with the neutral reagent, between separate molecules in the continuum with no explicit water, each at 1 mol/L but for water, which is pure. Against eight measured equilibria, ωB97M-V's net reactions are 28 kJ/mol (109%) too favourable for the four in which HF replaces a borate's OH, and 6 (47%) off on average for the rest. Against the NBS tables (Wagman et al., J. Phys. Chem. Ref. Data 11, Suppl. 2, 1982), ωB97M-V in SMD hydrates a lone HF 14 kJ/mol (43%) too weakly, and a water 4 kJ/mol (16%) too strongly, which by itself makes the side with HF too high.", "smiles": "F + [SiH3][SiH]([SiH3])[SiH3] >> F[SiH]([SiH3])[SiH3] + [SiH4]", "free_energy_at_25_C_kJ_per_mol": {"ωB97M-V": -92.4, "PBE0-D3(BJ)": -68.5, "r²SCAN-D4": -85.0, "LC-ωPBE-D3(BJ)": -76.4, "CCSD(T)": -84.6, "ωB97M-V in C-PCM": -93.7}, "energy_without_thermal_terms_by_ωB97M-V_kJ_per_mol": -83.6}, "other_saddles_or_held_points": {"about": "These are the structures' own B3LYP-D4 energies, with no thermal terms, above the reactants' complex. None is on the paths above.", "list": [{"between": ["the reactants' complex", "an intermediate with the bond broken and a new group on the centre"], "is_a_saddle": true, "energy_kJ_per_mol": 106.8, "changing_bonds_ang": ["Si–Si 3.58", "F–H 1.03", "F–H 1.07", "O–H 1.30", "O–H 1.37"]}]}, "starts_in_the_search": 8608, "series": ["Si–SiH₃, with H or SiH₃ on the centre, in which what changes is the number of SiH₃ groups on the centre", "SiH–SiH₃, with SiH₃ or GeH₃ on the centre, in which what changes is the number of GeH₃ groups on the centre", "MH with three M′H₃ groups, one of which leaves, in which what changes is the elements M and M′", "SiH–SiH₃, with SiH₃ or OSiH₃ on the centre, in which what changes is the number of OSiH₃ groups on the centre", "SiH(SiH₃)₂–SiH₃ with each etchant"], "structures_ang": {"the separate cluster": ["Si -0.854 -2.035 -0.219", "Si -0.554 0.232 0.304", "Si -0.176 1.452 -1.663", "Si 1.281 0.477 1.745", "H 0.366 -2.557 -0.890", "H -1.093 -2.835 1.012", "H -2.010 -2.222 -1.136", "H -1.780 0.748 0.977", "H 1.048 0.942 -2.337", "H 0.017 2.896 -1.365", "H -1.322 1.314 -2.602", "H 1.491 1.907 2.096", "H 1.077 -0.292 3.001", "H 2.510 -0.028 1.078"], "the reactants' complex": ["Si -0.023 0.341 3.506", "Si 0.012 -1.517 2.073", "Si -2.131 -1.818 1.163", "Si 1.739 -1.247 0.506", "F 2.515 1.447 -2.953", "F 1.169 -0.322 -3.471", "F -2.903 -1.091 -2.838", "O -0.926 1.788 -0.456", "O 1.458 2.973 -1.053", "O -0.810 -0.589 -1.747", "H -1.016 0.160 4.598", "H -0.402 1.555 2.731", "H 1.312 0.579 4.117", "H 0.327 -2.726 2.889", "H -2.661 -0.552 0.600", "H -3.046 -2.252 2.254", "H -2.140 -2.867 0.111", "H 1.680 -2.276 -0.563", "H 3.037 -1.399 1.220", "H 1.708 0.102 -0.105", "H -0.068 -0.493 -2.396", "H -2.017 -0.867 -2.381", "H -0.959 1.692 0.508", "H -0.066 2.247 -0.641", "H 1.867 2.435 -1.776", "H 1.350 3.860 -1.428", "H 1.849 0.563 -3.214", "H -0.854 0.272 -1.254"], "saddle 1": ["Si 1.299 -1.695 0.463", "Si 1.140 0.100 -1.032", "Si 3.209 1.091 -0.150", "Si 2.059 -0.157 -3.168", "F -4.426 0.793 2.027", "F -4.678 0.339 -0.203", "F -0.574 -0.542 -1.717", "O -2.127 -0.392 2.086", "O -2.497 -1.161 -0.177", "O -0.269 1.517 2.127", "H 1.487 -1.208 1.859", "H 0.150 -2.642 0.480", "H 2.516 -2.486 0.122", "H 0.373 1.330 -0.661", "H 3.037 1.688 1.218", "H 4.384 0.169 -0.003", "H 3.745 2.227 -0.974", "H 2.152 1.168 -3.848", "H 3.452 -0.675 -3.055", "H 1.323 -1.067 -4.091", "H -0.046 1.710 1.199", "H -2.233 -0.795 0.964", "H -2.991 0.098 2.214", "H -1.405 0.302 2.114", "H -3.305 -0.629 -0.393", "H -1.758 -0.887 -0.808", "H -4.584 0.580 0.888", "H 0.568 1.221 2.520"], "intermediate 1": ["Si -0.752 1.390 0.458", "Si -1.364 -0.477 1.731", "Si -1.600 -2.540 0.650", "Si -3.758 0.028 1.420", "F 3.982 0.646 0.063", "F 0.510 -0.868 2.123", "F 0.929 -1.245 -1.823", "O 2.143 -1.332 0.211", "O 3.006 2.354 -1.304", "O 1.385 1.126 -3.009", "H 0.707 1.670 0.353", "H -1.386 2.622 1.012", "H -1.275 1.236 -0.929", "H -1.514 -0.375 3.211", "H -0.349 -3.315 0.415", "H -2.510 -3.425 1.435", "H -2.251 -2.339 -0.676", "H -4.191 1.284 2.121", "H -4.680 -1.021 1.974", "H -4.241 0.217 0.011", "H 2.821 -0.619 0.203", "H 1.203 0.236 -2.625", "H 1.526 -1.136 0.979", "H 1.469 -1.281 -0.901", "H 3.558 1.395 -0.523", "H 2.429 2.906 -0.752", "H 2.394 1.909 -1.965", "H 1.810 0.954 -3.863"], "saddle 2": ["Si -2.243 1.118 0.213", "Si -0.537 0.387 -1.233", "Si 0.278 2.056 -2.688", "Si 0.921 2.427 1.284", "F -1.265 -0.746 -2.221", "F 1.991 -3.180 -0.742", "F 2.815 -1.702 0.808", "O -0.708 -3.245 -0.723", "O 1.008 -0.562 2.137", "O -0.979 -2.218 1.786", "H -3.544 0.847 -0.462", "H -2.151 2.581 0.445", "H -2.245 0.412 1.517", "H 0.552 -0.384 -0.606", "H -0.481 3.321 -2.530", "H 1.722 2.317 -2.467", "H 0.098 1.578 -4.088", "H 2.338 2.911 1.513", "H 0.158 3.344 2.214", "H 0.640 3.118 -0.031", "H -0.948 -2.576 0.860", "H 1.754 -1.000 1.598", "H -1.012 -2.605 -1.387", "H 0.274 -3.233 -0.791", "H 0.182 -1.135 1.988", "H 0.860 0.481 1.732", "H 2.382 -2.481 -0.014", "H -1.861 -1.830 1.886"], "the products' complex": ["Si -1.290 -2.516 0.888", "Si -0.071 -0.771 1.883", "Si 1.709 0.293 0.769", "Si 1.566 -2.902 -1.899", "F 0.934 -1.786 2.878", "F 0.167 3.991 2.644", "F -1.236 0.371 0.806", "O -1.249 3.019 0.932", "O -1.265 0.604 -1.871", "O -0.382 3.195 -1.651", "H -0.790 -3.876 1.237", "H -1.273 -2.414 -0.598", "H -2.723 -2.457 1.300", "H -0.671 -0.073 3.049", "H 1.807 1.723 1.181", "H 1.529 0.287 -0.707", "H 3.030 -0.334 1.056", "H 0.873 -4.186 -2.169", "H 1.668 -2.697 -0.434", "H 0.804 -1.788 -2.510", "H -0.923 3.206 0.014", "H -0.611 -0.013 -2.234", "H -0.407 3.572 1.920", "H -1.269 2.032 0.979", "H 2.930 -2.945 -2.482", "H -1.260 0.432 -0.901", "H -0.677 2.271 -1.854", "H -0.919 3.763 -2.224"], "saddle 3": ["Si 0.560 0.510 -1.764", "Si -1.676 -0.136 -1.414", "Si -3.326 1.520 -1.723", "Si -0.953 2.186 1.063", "F -1.993 -1.235 -2.624", "F 2.594 -2.976 -0.504", "F 3.975 -1.448 0.480", "O 0.214 -2.828 0.621", "O 0.128 -0.553 1.918", "O 2.654 0.019 2.225", "H 1.477 -0.034 -0.736", "H 0.692 1.988 -1.810", "H 0.990 -0.022 -3.090", "H -1.906 -0.925 -0.182", "H -4.407 0.918 -2.554", "H -3.925 1.970 -0.442", "H -2.787 2.695 -2.453", "H -1.354 2.963 -0.164", "H 0.171 3.059 1.576", "H -2.073 2.554 2.008", "H 3.181 -0.531 1.589", "H 1.111 -0.336 2.056", "H 1.085 -2.899 0.152", "H -0.461 -2.999 -0.053", "H 0.099 -1.393 1.351", "H -0.342 0.368 1.389", "H 3.289 -2.213 -0.020", "H 2.982 -0.221 3.106"]}, "run_times": ["search by a learned potential (OrbMol-v2) plus a model of solvation (28 atoms): 816 s on 32 vCPUs (AMD EPYC).", "convergence of saddles, with the descents to their ends, by B3LYP-D4 in C-PCM water, in PySCF, 5 runs (28 atoms): 566 to 1,531 s each on 8 vCPUs (AMD EPYC, Intel Xeon).", "relaxation of the lowest candidates by B3LYP-D4 in C-PCM water, in PySCF, 3 runs (28 atoms): 413 to 491 s each on 8 vCPUs (AMD EPYC, Intel Xeon).", "vibrations by B3LYP-D4 in C-PCM water, in PySCF, 6 runs (28 atoms): 407 to 684 s each on 32 vCPUs (AMD EPYC, Intel Xeon).", "search by a learned potential (OrbMol-v2) plus a model of solvation, 3 runs (11 to 14 atoms): 21 to 416 s each on 16 vCPUs (AMD EPYC).", "relaxation of the lowest candidates by B3LYP-D4 in C-PCM water, in PySCF, 5 runs (2 to 14 atoms): 12 to 109 s each on 4 vCPUs (AMD EPYC).", "vibrations by B3LYP-D4 in C-PCM water, in PySCF (14 atoms): 98 s on 16 vCPUs (AMD EPYC).", "vibrations by B3LYP-D4 in C-PCM water, in PySCF, 4 runs (2 to 14 atoms): 7 to 182 s each on 4 vCPUs (AMD EPYC).", "search by a learned potential (OrbMol-v2) plus a model of solvation, 2 runs (2 to 5 atoms): 11 to 16 s each on 4 vCPUs (AMD EPYC).", "def2-TZVPD single points in PySCF, in four functionals in SMD water, and in ωB97M-V also in C-PCM and a vacuum, 11 runs (2 to 28 atoms): 11 to 876 s each on 4 vCPUs (AMD EPYC)."]}